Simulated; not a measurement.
{"formula": "NbF5", "space_group": "C2/m", "property": "relaxed structure and ground state", "method": {"name": "B3LYP", "program": "dft", "in_general": "The crystal is relaxed with density functional theory in a plane-wave PAW code, using B3LYP, a hybrid functional that was fitted to molecules, with a fifth of exact exchange, with spin. DFT starts from a learned potential's guess (PET-MAD or PET-OMat) where that lies near the starting structure, and from the starting structure too where the guess goes far. A few collinear magnetic orders are tried wherever a moment survives, and the relaxation keeps the starting symmetry unless such an order lowers it. All this is at 0 K, for perfectly ordered crystals, without zero-point energy, spin–orbit coupling, a Hubbard U or long-range dispersion forces. Here r²SCAN relaxes each crystal first and searches its magnetic orders. B3LYP then relaxes it again on a coarser k-mesh, and its energy is corrected to the usual mesh by the change that r²SCAN shows between the two. In HSE06, where we tested it, that leaves an error of about 2 meV per atom in an insulator, and up to 20 in a metal. Where both functionals give a crystal no moments and a gap of over 0.15 eV, and r²SCAN shows that the coarser mesh displaces its structure, that is corrected in the same way."}, "caution": "Some of these results are doubtful; see the notes after them.", "values": {"volume_Å3_per_atom": 25.97, "density_g_per_cm3": 2.0, "formation_energy_eV_per_atom": -3.373, "band_gap_eV": 7.34, "least_direct_gap_eV": 7.34, "magnetic_order": "none"}, "structure": {"cell": {"a": 12.314, "b": 16.786, "c": 6.083, "beta": 97.46}, "sites": [["Nb", "4g", 0, 0.1763, 0], ["Nb", "4i", 0.213, 0, 0.829], ["F", "4i", 0.1229, 0, 0.5607], ["F", "4i", 0.2544, 0, 0.1346], ["F", "8j", 0.0752, 0.1576, 0.2805], ["F", "8j", 0.0974, 0.2487, 0.9122], ["F", "8j", 0.0997, 0.0843, 0.9116], ["F", "8j", 0.1968, 0.4183, 0.2331]], "relaxed_in": "B3LYP", "starting_structure": "a calculated one from the Materials Project", "before_relaxation": {"space_group": "C2/m", "cell": {"a": 9.51, "b": 14.378, "c": 4.941, "beta": 98.57}, "sites": [["Nb", "4g", 0, 0.2051, 0], ["Nb", "4i", 0.2626, 0, 0.7419], ["F", "4i", 0.1276, 0, 0.4227], ["F", "4i", 0.3468, 0, 0.1153], ["F", "8j", 0.1129, 0.1861, 0.3434], ["F", "8j", 0.122, 0.2904, 0.873], ["F", "8j", 0.1235, 0.0963, 0.8799], ["F", "8j", 0.1273, 0.4021, 0.3538]]}}, "notes_on_the_results": {"notes": ["Relaxed NbF₅: space group C2/m, 24 atoms in the primitive cell, 25.97 Å³ per atom, 2.00 g/cm³", "Neighbours: Nb1 and Nb2 have 6 F (4 at 1.84 to 1.86 and 2 at 2.09 Å) [NbF₆ octahedron, uneven bonds, angles 82 to 97°]. F1, F2, F3, F4 and F6 have 1 Nb at 1.84 to 1.86 Å. F5 has 2 Nb at 2.09 Å (174° apart).", "The strongest bonds, judged by their lengths, form separate Nb₄F₂₀ groups, and the shortest contact between those is F–F at 3.02 Å.", "Formation energy: −3.373 eV per atom, from bcc Nb (space group Im-3m) and F₂ molecules.", "Magnetism: no moments.", "r²SCAN had relaxed the crystal to 14.37 Å³ per atom.", "Band gap (B3LYP): 7.34 eV, direct, at the zone-boundary point k = (0, 0, 0.5). On this structure r²SCAN's gap is 5.62 eV, and direct. Here k is in the reciprocal axes of the conventional cell."], "on_the_method": {"caveats": ["Its layers, chains or molecules are all but unbound in this functional, so its volume probably depends on where the relaxation stopped."]}}, "run_times": {"this_calculation": ["r²SCAN single point, 2 runs (24 atoms): 8 s (72 k-points) and 10 s (36 k-points, spin-polarised) on 16 vCPUs (AMD EPYC).", "r²SCAN single point (24 atoms, 6 k-points): 6 s on 4 vCPUs (AMD EPYC).", "r²SCAN relaxation, 2 runs (24 atoms): 13 s (120 k-points, 2 steps) and 14 s (36 k-points, 7 steps) on 16 vCPUs (AMD EPYC).", "B3LYP relaxation, 2 runs (24 atoms): 28 s (6 k-points, 2 steps) and 1.9 min (12 k-points, 18 steps) on 16 vCPUs.", "r²SCAN single point with band energies, 2 runs (24 atoms, 16 k-points): 10 s (bands at 54 k-points) and 28 s (bands at 59 k-points) on 16 vCPUs.", "B3LYP single point with band energies (24 atoms, 12 k-points, bands at 4 k-points): 37 s on 16 vCPUs (AMD EPYC).", "Together these used 71 vCPU-minutes."]}}